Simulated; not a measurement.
{"formula": "K2UCl5", "space_group": "Pnma", "property": "band gap", "method": {"name": "HSE06, without phonons or spin–orbit coupling", "program": "dft", "known_error": "We have no test on such magnets, and in our tests on four magnetic dioxides of actinides HSE06 missed the measured gap by 0.3 eV on average."}, "notes": ["Spin–orbit coupling, which is left out, splits a partly filled f shell, and may change this gap markedly.", "Coordinates of k are in the reciprocal axes of the conventional cell.", "The remaining notes are on the crystal's structure and ground state.", "The ground state's moments on uranium are the spins alone, without the orbital moments that spin–orbit coupling brings. The real moments on uranium, and their order, may be quite different, or they may vanish.", "r²SCAN+U can choose the wrong magnetic order, or give one to a crystal that really has none."], "caution": "The crystal's structure or ground state is in some doubt; see the notes after the results.", "values": {"band_gap_eV": 3.22, "gap_type": "direct", "valence_top_at": "Γ", "conduction_bottom_at": "Γ", "least_direct_gap_eV": 3.22, "band_gap_with_spin_orbit_eV": null, "sizes_of_the_largest_moments_within_atomic_spheres_μB": {"U": 2.73}}, "structure": {"cell": {"a": 12.808, "b": 8.807, "c": 8.019}, "sites": [["K", "8d", 0.1724, 0.0044, 0.0452], ["U", "4c", 0.0049, 0.25, 0.5764], ["Cl", "4c", 0.0069, 0.25, 0.9292], ["Cl", "4c", 0.1804, 0.25, 0.3669], ["Cl", "4c", 0.2927, 0.25, 0.8286], ["Cl", "8d", 0.0827, 0.5434, 0.6631]], "relaxed_in": "r²SCAN+U (U = 1 eV on uranium)", "starting_structure": "a calculated one from the Materials Project"}, "ground_state": {"method": "r²SCAN+U", "program": "dft", "energy_above_hull_meV_per_atom": 0, "band_gap_eV": 2.39, "band_gap_with_spin_orbit_eV": 2.24, "magnetic_order": "ferromagnetic", "kind_of_order_is_decided_in_this_method": false}, "notes_on_the_results": {"notes": ["Both edges belong to the majority spin.", "The conduction bands are as low at a point near k = (0, 0, 0.38), to within 0.01 eV.", "HSE06 with spin–orbit coupling isn't set up here for magnets. The change that the coupling makes in r²SCAN+U would leave a gap of 3.08 eV, but what it does to this partly filled shell there needn't hold in HSE06.", "The remaining notes are on the crystal's structure and ground state.", "The magnetic order is undecided, since the lowest states are too close to rank with confidence.", "The ground state's band edges weren't searched for again with spin–orbit coupling, so its gap with that may be too wide."]}, "run_times": {"this_property": ["HSE06 single point with band energies, 2 runs (32 atoms, 8 k-points, bands at 5 k-points, spin-polarised): 12 to 15 min each on 32 vCPUs (AMD EPYC).", "PBEsol+U single point, 2 runs (32 atoms, 4 k-points, spin-polarised): 42 s to 2.7 min each on 4 vCPUs (AMD EPYC).", "PBEsol+U search for the lowest filling of the orbitals (32 atoms, 4 k-points, spin-polarised, light settings): 11 min on 4 vCPUs (AMD EPYC).", "Together these used 16 vCPU-hours."]}}